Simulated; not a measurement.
{"material": "amorphous SiO₂/largely crystalline HfO₂ with an oxide layer of Mo, at 3.6×10¹⁴ cations/cm²", "family": "thinner and thicker dipole layers between amorphous silica and largely crystalline hafnia", "design": {"dopant": "Mo", "codopant": null, "share": 50, "cations": 4}, "added_cations_1e14_per_cm2": {"Mo": 3.63}, "method": "Learned potentials made this structure. NEP89 quenched the two films, and PET-MAD relaxed them, and then, with every mass set to 25 u, melted the middle of the stack at 5000 K, held it at 3200 K for 4.5 ps, cooled it to 1400 K in 9 ps and then to 100 K, and relaxed it. r²SCAN at 500 eV (PAW, Γ point, dipole correction) then relaxed it for up to 12 steps, towards 0.12 eV/Å. Atoms tagged 0 stayed where the potentials put them, and those tagged 2 moved as one body. The undoped stacks' and crystalline oxides' values were calculated beforehand in the DFT code, with the same PAW files. A threshold shift is the vacuum step of a blank, which is the same stack with a layer of HfO₂, less this stack's. The blank's layer has as many cations as this one. What HSE06 adds to the blank is taken from a blank with eight. No cell was tested for whether bonds still join the silica to the hafnia.", "check_against_measurements": "At this dose the method failed its check. With La, Al and Y, mean shifts from the blank were 0.165 V off, where predicting no shift gives 0.166, though the three came out in the measured order. From the stack with no layer, which wasn't the check's zero, they were 0.05 V off. The measured values were interpolated or scaled from other doses, and the other elements and quantities are unchecked at this one. No measured shift was compared for Mo.", "limits": "There is no silicon channel, gate metal or fixed charge, and the layer was put at the interface by hand. The potentials have no explicit long-range electrostatics. PET-MAD's energies favour large dipoles more than r²SCAN's do, so it probably exaggerates differences between layers. The slab's free faces can set its gap. The melt's height is fixed by an assumed volume for each oxide, which the added thickness mostly repeats.", "note": "This is one small glass. Its step scatters from glass to glass by 0.6 to 1.2 V, depending on the layer, so only the mean of many is a prediction. A state's shares are as the DFT code divides it among the atoms, and another division would give other shares.", "zero_of_the_shifts": "The blank only adds HfO₂ to HfO₂, which should shift nothing, yet its vacuum step lies 0.21 ± 0.05 V from that of the stack with no layer, for an unknown cause. So the zero of these shifts is unsure by about that much, and those from the blank were mostly more negative than the measured ones. This layer's mean shift is negative from the blank and positive from the stack with no layer, so the calculation doesn't show which way it moves a threshold.", "r2SCAN": {"vacuum_step_hafnia_less_silica_eV": -1.906, "slab_gap_eV": 2.1, "highest_filled_state_shares": {"O": 0.94, "Si": 0.02, "Hf": 0.04, "Mo": 0.0}, "lowest_empty_state_shares": {"O": 0.36, "Si": 0.0, "Hf": 0.06, "Mo": 0.58}, "threshold_shift_V": 0.307, "largest_force_left_eV_per_angstrom": 0.098, "dopants": {"Mo": {"effective_coordination_number": 3.93, "oxygen_bond_angstrom": 1.796, "share_of_its_oxygens_on_Si": 0.11, "share_of_its_oxygens_on_Hf": 0.67}}, "Si_O_Si_bridges": 44, "oxygens_on_one_Si": 8, "O_O_bonds": 0}, "structure_from_the_learned_potentials": {"cell_angstrom": [10.5, 10.5, 29.0], "elements": "O O Si O O Si O Si Si O O O Si O O O O O O O O O O Si O O O O O Si Si O Si Si O O O O Si O O O O Si Si O Si Si Si O O Si Si O Si O O O Si O O O Si O Si O O Si O O O Si O O Hf O O O Hf O Hf O O O O O O Hf O O Hf O O O O O Hf O Hf O Hf O Hf O Hf Hf O Hf Hf Hf O Hf O O Hf O O Hf O Hf O Hf O O O O O O O O Hf Hf O Hf O O O O Hf O Hf O O O O O Mo O O O O O O O Mo O Mo Mo O O", "tags": "1011100100000111101111000110011001011110001000101000001011010010000110101212212112111221121111211222112222122221212121221122122111121112222112121111111111111111", "positions_angstrom": [[6.586, 8.715, 11.378], [4.267, 9.809, 8.945], [1.395, 4.718, 10.817], [10.113, 1.402, 12.662], [0.254, 3.693, 11.335], [1.011, 0.326, 6.898], [6.202, 9.382, 7.025], [7.013, 10.298, 11.712], [4.406, 6.244, 7.367], [1.91, 1.123, 5.796], [3.037, 5.492, 7.757], [6.726, 3.792, 5.337], [10.164, 8.204, 6.785], [0.846, 6.173, 10.33], [8.907, 9.307, 13.927], [1.016, 10.034, 14.138], [8.264, 2.974, 11.797], [7.624, 4.59, 7.755], [2.252, 8.195, 9.84], [10.13, 7.787, 16.584], [2.427, 5.06, 12.03], [2.584, 10.179, 11.007], [8.337, 10.475, 8.015], [10.288, 6.881, 9.327], [7.386, 8.302, 9.064], [2.007, 3.968, 9.526], [8.582, 9.888, 11.158], [5.408, 3.419, 7.619], [9.9, 5.67, 8.321], [1.977, 8.652, 11.409], [7.68, 6.367, 15.856], [10.489, 1.35, 7.603], [3.357, 1.663, 6.323], [10.248, 5.053, 14.744], [8.288, 2.269, 6.683], [9.837, 3.826, 13.758], [1.048, 5.877, 14.122], [3.788, 6.126, 14.126], [7.994, 8.425, 10.543], [9.252, 4.658, 5.833], [2.946, 2.609, 7.604], [0.332, 9.541, 6.172], [7.561, 7.98, 16.006], [2.288, 4.052, 7.932], [7.985, 3.82, 6.365], [8.599, 2.178, 9.319], [7.492, 2.458, 10.484], [4.647, 9.438, 7.404], [2.731, 9.719, 9.416], [0.233, 6.815, 6.15], [1.908, 10.267, 8.122], [6.268, 4.406, 8.608], [8.918, 1.454, 7.922], [4.84, 5.424, 6.001], [2.423, 6.155, 13.257], [10.433, 8.205, 8.399], [6.209, 5.933, 15.259], [6.503, 3.676, 10.017], [7.622, 9.087, 7.679], [9.122, 7.265, 10.473], [4.16, 0.255, 6.551], [5.475, 5.844, 8.575], [9.767, 2.998, 12.402], [4.175, 7.852, 7.157], [10.364, 5.351, 6.788], [8.543, 8.26, 6.626], [1.026, 4.237, 6.931], [4.954, 6.97, 14.939], [2.475, 7.647, 12.544], [4.233, 2.712, 5.407], [6.636, 1.098, 10.783], [5.255, 3.833, 6.022], [0.022, 6.189, 18.405], [6.766, 0.795, 23.603], [6.957, 2.503, 19.513], [6.77, 4.294, 23.613], [1.515, 0.793, 23.603], [5.67, 0.758, 19.889], [2.811, 9.535, 23.234], [3.249, 9.414, 18.021], [7.031, 5.969, 19.445], [9.536, 2.543, 21.844], [5.776, 7.747, 19.996], [8.166, 0.875, 15.474], [5.759, 0.519, 16.096], [9.208, 7.795, 23.655], [6.814, 6.041, 21.651], [4.249, 4.364, 18.415], [5.651, 4.19, 19.991], [6.811, 9.545, 21.646], [1.72, 6.091, 19.583], [0.454, 0.841, 19.993], [0.536, 9.634, 18.149], [5.561, 5.923, 18.128], [6.816, 2.551, 21.649], [8.203, 0.87, 19.677], [9.662, 4.408, 18.072], [1.563, 6.039, 21.651], [2.813, 2.539, 23.237], [6.767, 7.796, 23.604], [7.083, 9.491, 19.515], [8.059, 5.64, 17.325], [8.063, 9.541, 23.229], [4.283, 9.537, 21.844], [0.149, 0.793, 22.129], [8.064, 2.541, 23.233], [8.171, 4.246, 19.546], [8.063, 6.042, 23.236], [2.812, 6.036, 23.238], [0.148, 7.792, 22.13], [3.956, 7.789, 23.661], [4.466, 0.521, 17.967], [3.961, 4.287, 23.663], [1.844, 2.792, 14.785], [5.397, 7.789, 22.133], [0.466, 7.95, 19.956], [4.286, 6.039, 21.85], [9.775, 0.825, 18.288], [1.515, 7.788, 23.606], [0.152, 4.292, 22.134], [3.039, 5.976, 18.063], [1.971, 9.586, 19.586], [9.208, 0.789, 23.654], [9.535, 9.543, 21.838], [2.702, 3.208, 17.69], [3.956, 0.784, 23.656], [1.566, 2.549, 21.65], [0.241, 1.056, 16.349], [0.419, 4.313, 19.976], [2.957, 7.769, 19.854], [4.36, 7.686, 18.25], [5.402, 4.291, 22.137], [5.748, 9.401, 18.07], [1.777, 2.668, 19.588], [6.741, 0.14, 13.224], [4.288, 2.541, 21.85], [1.562, 9.54, 21.647], [9.211, 4.29, 23.657], [5.397, 0.789, 22.131], [8.593, 9.608, 18.01], [6.902, 9.524, 14.91], [1.519, 4.292, 23.611], [5.574, 2.524, 17.878], [9.536, 6.042, 21.847], [8.221, 2.446, 17.656], [2.994, 4.296, 19.978], [7.003, 1.94, 16.217], [4.324, 7.548, 16.293], [6.694, 3.18, 15.14], [8.268, 7.617, 19.331], [2.982, 0.986, 19.413], [0.001, 4.386, 16.208], [5.565, 8.276, 14.175], [3.064, 1.028, 16.463], [10.229, 10.088, 13.074], [0.41, 8.962, 11.759], [1.68, 2.144, 16.328], [9.858, 8.112, 18.196], [0.32, 2.64, 18.147], [8.903, 5.97, 14.845]]}, "structure_after_r2SCAN": {"cell_angstrom": [10.5, 10.5, 29.0], "elements": "O O Si O O Si O Si Si O O O Si O O O O O O O O O O Si O O O O O Si Si O Si Si O O O O Si O O O O Si Si O Si Si Si O O Si Si O Si O O O Si O O O Si O Si O O Si O O O Si O O Hf O O O Hf O Hf O O O O O O Hf O O Hf O O O O O Hf O Hf O Hf O Hf O Hf Hf O Hf Hf Hf O Hf O O Hf O O Hf O Hf O Hf O O O O O O O O Hf Hf O Hf O O O O Hf O Hf O O O O O Mo O O O O O O O Mo O Mo Mo O O", "tags": "1011100100000111101111000110011001011110001000101000001011010010000110101212212112111221121111211222112222122221212121221122122111121112222112121111111111111111", "positions_angstrom": [[6.63, 8.763, 11.384], [4.267, 9.809, 8.945], [1.463, 4.756, 10.804], [10.184, 1.434, 12.614], [0.332, 3.74, 11.352], [1.011, 0.326, 6.898], [6.202, 9.382, 7.025], [7.075, 10.339, 11.694], [4.406, 6.244, 7.367], [1.91, 1.123, 5.796], [3.037, 5.492, 7.757], [6.726, 3.792, 5.337], [10.164, 8.204, 6.785], [0.864, 6.192, 10.325], [8.989, 9.346, 13.88], [1.097, 10.068, 14.094], [8.325, 3.013, 11.783], [7.624, 4.59, 7.755], [2.28, 8.2, 9.818], [10.382, 7.95, 16.453], [2.557, 5.125, 11.955], [2.579, 10.209, 10.981], [8.337, 10.475, 8.015], [10.288, 6.881, 9.327], [7.386, 8.302, 9.064], [2.039, 3.969, 9.524], [8.63, 9.918, 11.111], [5.408, 3.419, 7.619], [9.9, 5.67, 8.321], [2.018, 8.672, 11.378], [7.875, 6.467, 15.777], [10.489, 1.35, 7.603], [3.357, 1.663, 6.323], [10.407, 5.117, 14.653], [8.288, 2.269, 6.683], [9.922, 3.849, 13.753], [1.207, 5.913, 14.037], [3.966, 6.205, 14.038], [8.018, 8.45, 10.531], [9.252, 4.658, 5.833], [2.946, 2.609, 7.604], [0.332, 9.541, 6.172], [7.739, 8.069, 15.968], [2.288, 4.052, 7.932], [7.985, 3.82, 6.365], [8.599, 2.178, 9.319], [7.516, 2.489, 10.488], [4.647, 9.438, 7.404], [2.736, 9.731, 9.403], [0.233, 6.815, 6.15], [1.908, 10.267, 8.122], [6.268, 4.406, 8.608], [8.918, 1.454, 7.922], [4.84, 5.424, 6.001], [2.582, 6.208, 13.186], [10.433, 8.205, 8.399], [6.401, 6.023, 15.187], [6.521, 3.697, 10.023], [7.622, 9.087, 7.679], [9.13, 7.274, 10.473], [4.16, 0.255, 6.551], [5.475, 5.844, 8.575], [9.829, 3.031, 12.385], [4.175, 7.852, 7.157], [10.364, 5.351, 6.788], [8.543, 8.26, 6.626], [1.026, 4.237, 6.931], [5.144, 7.053, 14.842], [2.579, 7.711, 12.514], [4.233, 2.712, 5.407], [6.663, 1.132, 10.781], [5.255, 3.833, 6.022], [0.295, 6.358, 18.286], [7.098, 0.962, 23.477], [7.255, 2.666, 19.382], [7.101, 4.461, 23.487], [1.847, 0.96, 23.477], [5.979, 0.916, 19.748], [3.142, 9.702, 23.108], [3.552, 9.594, 17.909], [7.317, 6.121, 19.322], [9.868, 2.709, 21.718], [6.088, 7.914, 19.871], [8.424, 1.002, 15.347], [6.004, 0.698, 16.007], [9.539, 7.961, 23.529], [7.146, 6.208, 21.525], [4.543, 4.519, 18.294], [5.957, 4.358, 19.866], [7.143, 9.711, 21.52], [2.023, 6.251, 19.457], [0.766, 0.979, 19.861], [0.831, 9.772, 17.987], [5.839, 6.092, 18.02], [7.147, 2.718, 21.523], [8.511, 1.039, 19.554], [9.94, 4.549, 17.984], [1.895, 6.206, 21.525], [3.145, 2.705, 23.111], [7.099, 7.962, 23.478], [7.378, 9.655, 19.38], [8.306, 5.752, 17.239], [8.394, 9.708, 23.103], [4.615, 9.704, 21.718], [0.481, 0.959, 22.003], [8.395, 2.707, 23.107], [8.469, 4.396, 19.451], [8.395, 6.208, 23.11], [3.143, 6.203, 23.112], [0.48, 7.958, 22.004], [4.288, 7.955, 23.535], [4.766, 0.688, 17.838], [4.293, 4.454, 23.537], [2.121, 2.975, 14.668], [5.729, 7.956, 22.007], [0.76, 8.124, 19.817], [4.617, 6.206, 21.724], [10.062, 0.968, 18.151], [1.846, 7.955, 23.48], [0.484, 4.459, 22.008], [3.32, 6.125, 17.949], [2.261, 9.77, 19.451], [9.539, 0.956, 23.528], [9.866, 9.71, 21.712], [2.968, 3.392, 17.559], [4.287, 0.95, 23.53], [1.897, 2.715, 21.524], [0.497, 1.25, 16.211], [0.729, 4.485, 19.847], [3.246, 7.937, 19.724], [4.64, 7.85, 18.134], [5.734, 4.458, 22.011], [6.05, 9.555, 17.931], [2.082, 2.826, 19.467], [6.869, 0.227, 13.206], [4.619, 2.708, 21.724], [1.893, 9.706, 21.521], [9.542, 4.456, 23.531], [5.728, 0.956, 22.005], [8.884, 9.756, 17.891], [7.055, 9.617, 14.871], [1.85, 4.458, 23.486], [5.854, 2.707, 17.754], [9.867, 6.208, 21.721], [8.495, 2.605, 17.526], [3.303, 4.451, 19.862], [7.294, 2.098, 16.084], [4.525, 7.668, 16.187], [7.014, 3.344, 15.006], [8.572, 7.771, 19.195], [3.284, 1.166, 19.291], [0.228, 4.497, 16.12], [5.772, 8.353, 14.087], [3.311, 1.195, 16.355], [10.311, 10.124, 13.03], [0.449, 8.953, 11.738], [1.947, 2.325, 16.207], [10.151, 8.251, 18.075], [0.603, 2.782, 18.049], [9.091, 6.074, 14.759]]}, "run_times": ["melt and quench of 2 cells with the learned potential PET-MAD, 64 runs (160 atoms): 2,015 to 5,347 s each on 4 vCPUs (AMD EPYC, Intel Xeon).", "r²SCAN relaxation, 128 runs (160 atoms): 120 to 696 s each on 16 vCPUs (AMD EPYC, Intel Xeon).", "HSE06 single point, 4 runs (160 atoms): 704 to 788 s each on 16 vCPUs (AMD EPYC, Intel Xeon)."]}